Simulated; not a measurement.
{"formula": "HfTaW4", "space_group": "F-43m", "property": "electric field gradients and quadrupole couplings", "method": {"name": "r²SCAN", "program": "dft", "known_error": "In our tests on 74 crystals, 83 quadrupole couplings of various elements lay typically 10% from the measured ones, and within 25% four times in five, though small ones can be far off."}, "notes": ["The gradients are for atoms at rest. Vzz is the tensor's principal value of largest size.", "Spin–orbit coupling is left out, which can move the gradients at and beside Hf, Ta and W. In our tests it moved some heavy elements' by next to nothing, and Bi's in Bi₂Se₃ by over half.", "We haven't compared a gradient at W with measurement, so the known error doesn't cover it."], "values": {"sites": {"Hf": {"Vzz_1e21_V_per_m2": 0.0}, "Ta": {"Vzz_1e21_V_per_m2": 0.0}, "W": {"Vzz_1e21_V_per_m2": -17.6, "asymmetry": 0.0, "Vzz_axis": "along ⟨111⟩"}}}, "structure": {"cell": {"a": 7.517}, "sites": [["Hf", "4a", 0, 0, 0], ["Ta", "4c", 0.25, 0.25, 0.25], ["W", "16e", 0.6249, 0.6249, 0.6249]], "relaxed_in": "r²SCAN", "starting_structure": "a calculated one from the Alexandria database"}, "ground_state": {"method": "r²SCAN", "program": "dft", "energy_above_hull_meV_per_atom": 71, "magnetic_order": "none"}, "notes_on_the_results": {"notes": ["Among the atoms of W, Vzz lies along 4 different directions.", "By Löwdin's projections, W's d orbitals hold 5.07 electrons, and dxy + dx²−y² − (dxz + dyz)/2 − dz² is −0.08, with z along the axis of Vzz. These counts move charge from anions to cations, so they compare only between sites with like neighbours, and to about 0.03 electron. A positive imbalance makes Vzz more positive, but uneven p orbitals, which aren't counted, often outweigh it."]}, "run_times": {"this_property": ["r²SCAN single point with electric field gradients, 2 runs (6 atoms): 14 s (12×12×12 k-mesh) and 25 s (16×16×16 k-mesh) on 4 vCPUs (AMD EPYC).", "r²SCAN single point (6 atoms, 1,024 k-points): 12 s on 4 vCPUs (AMD EPYC).", "Together these used 3.4 vCPU-minutes."]}}